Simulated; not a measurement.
{"formula": "MgGeTeO6", "space_group": "P-31c", "property": "point defect", "of": {"defect": "Tb on Mg's site"}, "method": {"name": "HSE06 supercell at one k-point, with the atoms held where r²SCAN left them after a search in PBEsol, and corrected for its size, with the 4f electrons of Tb held in the core, as many as Tb³⁺ has", "program": "VASP 6.6.1, with our DFT code for the band gap and the permittivities, and pydefect 0.10.1 for the correction", "known_error": "This sort of defect wasn't checked systematically, but donors' levels deeper than 0.1 eV were 0.3 eV from measured ones on average, and anion vacancies' 0.5 eV; any level at which the 4f shell of Tb gains or loses an electron is missing, and so is any charge that needs one."}, "notes": ["Charges from +1 to −1 were calculated, in a supercell of 72 atoms whose images lie 9.9 Å apart. There, at one mean-value k-point, away from Γ, VASP relaxed ten defect structures with PBEsol, and then, with r²SCAN, the best at each charge that the defect held. A relaxation stops, often at its first step in the second functional, once it is predicted to gain under 4 meV more in the first or 8 meV in the second, and that gain is counted. One that runs out of steps may have up to 50 meV left. The size correction (after Kumagai and Oba) uses a static permittivity of 7.8 to 10.6 by axis.", "Only the nearest neighbours are listed, so longer bonds may be left out.", "The remaining notes are on the crystal's structure and ground state.", "The gap in r²SCAN is typically 20 to 30% too narrow, by our tests."], "caution": "Some of these results are doubtful; see the notes after them.", "structure": {"cell": {"a": 4.969, "c": 9.096}, "sites": [["Mg", "2b", 0, 0, 0], ["Ge", "2c", "1/3", "2/3", 0.25], ["Te", "2d", "2/3", "1/3", 0.25], ["O", "12i", 0.0045, 0.359, 0.1354]], "relaxed_in": "r²SCAN", "starting_structure": "a calculated one from the Alexandria database"}, "values": {"host_band_gap_eV": 4.73, "stable_charges": [1, 0], "further_charges_may_be_stable": true, "transition_levels": [{"charges": "+1/0", "above_valence_band_eV": null, "below_conduction_band_eV": null}]}, "ground_state": {"method": "r²SCAN", "program": "our DFT code", "energy_above_hull_meV_per_atom": 0, "magnetic_order": "none"}, "notes_on_the_results": {"notes": ["VASP then ran HSE06 on two of the defect's structures and on the perfect cell, with the atoms held. Those are the states that were stable in r²SCAN or might become so, and the hybrid hasn't tested any other charge. The valence-band top is the perfect cell's highest level, moved by r²SCAN's step from its k-point to the true top, and the gap of 4.7 eV is HSE06's by our DFT code. These values leave out spin–orbit coupling, which hardly changes the ground state's gap.", "As the Fermi level rises through the gap, the defect's charge goes from +1 to 0. (+1/0) isn't settled: at a charge of 0, the study in r²SCAN, with self-interaction taken out, traps its electron, and the hybrid binds it less than that study does, and by under 0.6 eV if at all, on a structure from that study. It isn't known whether the defect can turn negative.", "Counting from the valence-band top, the study from r²SCAN's energies, in the same gap, has (+1/0) at 4.11 eV. That study's energy at a charge of 0 isn't plain r²SCAN's, whose self-interaction tends to spread a carrier. The trapped electron's energy is taken from its orbital, as calculated in the same structure without that carrier. Not all of that study's levels are settled.", "At a charge of +1, it has 6 O at 2.24 Å, where Mg had 6 O at 2.16 Å.", "With self-interaction taken out, the study in r²SCAN traps an electron 0.62 eV from the conduction-band bottom, at a charge of 0. Methods can differ by half an eV or more on such a carrier, even on one structure.", "The 4f electrons of Tb are held in the core, so any band edge, level or trapping that they would bring is left out. At a charge of −1 the extra electrons spread widely from each of the search's usual starting structures that settled in PBEsol, whose conduction band lies too low. So three distorted starting structures were relaxed again at a k-point where that band lies 0.46 eV higher. The lowest structure that kept those electrons localised was relaxed in r²SCAN at the usual k-point, and kept them there too.", "These further numbers aren't settled. A state at a charge of 0 isn't counted, since a carrier is bound less than in r²SCAN with its self-interaction taken out. If it is counted, then by HSE06's own states, at +1 and 0, (+1/0) lies 0.04 eV inside the conduction band.", "No starting structure put a second electron into the first one's distortion, so a state with two may lie lower than any here, which would deepen its level or add one.", "HSE06 often makes so wide a gap too narrow, by a few tenths of an eV or, in the widest, by over 2 eV, so levels may lie further from one edge or both than is given, and one just inside the true gap may be missed."]}, "run_times": {"this_property": ["Our DFT code, r²SCAN single point (18 atoms, 75 k-points): 8 s on 4 vCPUs (Intel Xeon Platinum 8488C).", "Our DFT code, HSE06 single point with band energies (18 atoms, 32 k-points, bands at 3 k-points): 45 s on 16 vCPUs (Intel Xeon Platinum 8488C).", "Our DFT code, r²SCAN single point with band energies (18 atoms, 144 k-points, bands at 4 k-points): 15 s on 4 vCPUs (Intel Xeon 6975P-C).", "Our DFT code, r²SCAN DFPT Γ-point phonons, permittivity and Born charges with their ground state (18 atoms, 75 k-points, further k-points of its own for the field's response): 29 s on 16 vCPUs (AMD EPYC).", "pydefect, finite-size charge corrections, 14 runs: 2 to 3 s each on 4 vCPUs, summing to 29 s.", "Its runs, timed or not, include those on the perfect crystal, and the semilocal search for the defect's structures."]}}